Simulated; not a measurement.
{"formula": "NiPt2Te4", "space_group": "C2/m", "property": "band gap", "method": {"name": "HSE06, without phonons or spin–orbit coupling, but for the values that name the coupling", "program": "dft", "known_error": "In our tests HSE06 closed several narrow gaps, of up to 0.3 eV, and an optical one of 0.75 eV. A zero can also be false where the real crystal has a lower symmetry."}, "notes": ["The calculation keeps the crystal's symmetry, so it could miss a gap that needs orbitals or charges to order, or atoms to pair."], "structure": {"cell": {"a": 12.909, "b": 4.126, "c": 7.012, "beta": 122.54}, "sites": [["Ni", "2a", 0, 0, 0], ["Pt", "4i", 0.2549, 0, 0.2455], ["Te", "4i", 0.1182, 0, 0.7836], ["Te", "4i", 0.3752, 0, 0.7113]], "relaxed_in": "r²SCAN", "starting_structure": "a calculated one from the Alexandria database"}, "values": {"band_gap_eV": 0.0, "band_gap_with_spin_orbit_eV": 0.0}, "ground_state": {"method": "r²SCAN", "program": "dft", "energy_above_hull_meV_per_atom": 104, "band_gap_eV": 0.0, "band_gap_with_spin_orbit_eV": 0.0, "magnetic_order": "none"}, "notes_on_the_results": {"notes": ["When HSE06 is made self-consistent with spin–orbit coupling, there is still no gap."]}, "run_times": {"this_property": ["HSE06 single point with band energies (7 atoms, 108 k-points, bands at 11 k-points): 41 s on 16 vCPUs (Intel Xeon).", "HSE06 single point (7 atoms, 108 k-points): 12 s on 16 vCPUs (AMD EPYC).", "r²SCAN+SOC single point with band energies (7 atoms, 189 k-points, with a search for the band edges over many further k-points): 38 s on 16 vCPUs (Intel Xeon).", "HSE06+SOC single point with band energies (7 atoms, 108 k-points, bands at 4 k-points): 4.0 min on 32 vCPUs (Intel Xeon).", "Together these used 2.5 vCPU-hours."]}}